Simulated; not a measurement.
{"material": "amorphous Al₀.₉Si₀.₁O₁.₅₅ on Ge", "family": "amorphous insulators on silicon, germanium and other cubic channels", "design": {"channel": "Ge", "host": "Al", "guest": "Si", "share": 0.1, "nitrogen": 0}, "what": "one cell of amorphous Al₀.₉Si₀.₁O₁.₅₅", "formula": "Al44O76Si5", "method": "Quenched from the melt with the learned potential PET-MAD, which also gave the vibrations, and relaxed with its cell in r²SCAN (our DFT code). The gap with vibrations is from one snapshot, so its difference from the gap at rest is noisy. A gap is at Γ. It passes over one filled level for every 20 anions, and up to as many empty ones that are spread over fewer than ten atoms. Our DFT code is version 0.2.0, and VASP is version 6.6.1, in our patched build r10. PET-MAD gives forces in two ways, as the gradient of its energy and by a quicker direct prediction, which needn't agree with it. This cell was quenched with the gradient, and the glasses in the method's own check against measurements with the direct forces. The optical permittivity is from r²SCAN in VASP.", "check_against_measurements": {"summary": "This method failed its check, against internal photoemission from one group on 12 channels and photoemission from seven groups on silicon. Between channels, a change in the insulator's conduction edge over the channel's valence edge was 0.68 eV off (root mean square), where 0.5 was allowed and predicting no change gives 0.70. A change of insulator was 0.69 eV off for electrons, against 0.64, and 0.87 for holes, against 0.92. Without silica, both were about twice as far off as predicting no change. Against internal photoemission, the conduction edges of insulators other than silica lay 0.5 eV too low on silicon, on average, and 0.5 eV too high on germanium. Barriers for holes were 0.7 eV too high on average, and Al₂O₃'s and HfO₂'s on silicon 0.9 to 2.3 eV too high. Nine of the alloy channels weren't compared, SiGe among them. The channel's gap, which the barrier for electrons subtracts, is unchecked, as are the density, the permittivity and the bonds.", "properties": {}}, "caveats": ["By our own rule, a cell is partly crystallised if its cations' strongest Bragg peak is over half a perfect crystal's. Glassy ones have 0.15 to 0.4 of it, and some lie between.", "The hybrid's gaps of these glasses can miss those of real films by about 2 eV either way. Silica's is 9.9 eV against a measured 8.9 (Afanas'ev and Stesmans, 2000)."], "quench_ps": 13.8, "partly_crystallised": false, "density_g_cm3": 2.668, "optical_permittivity_zz": 2.455, "gap_ev": {"r2scan": 4.588, "hse06": 5.644, "dielectric_dependent_pbe0": 7.986, "dielectric_dependent_pbe0_with_vibrations": 7.636}, "cations": {"Al": {"anions_around": 4.432, "median_bond_angstrom": 1.804}, "Si": {"anions_around": 4.0, "median_bond_angstrom": 1.631}}, "largest_force_left_ev_angstrom": 0.034, "structure_from_learned_potential": {"lattice_angstrom": [[11.651, 0.0, 0.0], [0.0, 11.651, 0.0], [0.0, 0.0, 11.651]], "sites_fractional": [["Al", 0.1617, 0.4565, 0.9422], ["O", 0.6353, 0.7521, 0.6749], ["O", 0.5681, 0.0358, 0.9899], ["O", 0.8139, 0.1001, 0.9703], ["Al", 0.102, 0.0216, 0.8062], ["Al", 0.0259, 0.2986, 0.8488], ["O", 0.7762, 0.8675, 0.513], ["Al", 0.609, 0.8928, 0.9716], ["Al", 0.3144, 0.5999, 0.7101], ["Al", 0.8535, 0.1269, 0.3887], ["Al", 0.3159, 0.4545, 0.4802], ["O", 0.6144, 0.5223, 0.6259], ["O", 0.6588, 0.2951, 0.5736], ["O", 0.9837, 0.6408, 0.3914], ["O", 0.1192, 0.2909, 0.5379], ["Al", 0.7143, 0.8967, 0.2221], ["Al", 0.446, 0.0719, 0.0812], ["O", 0.0096, 0.5078, 0.5656], ["Al", 0.8639, 0.9606, 0.9269], ["Al", 0.1038, 0.4177, 0.648], ["O", 0.0044, 0.7062, 0.1487], ["Al", 0.1689, 0.2513, 0.3942], ["O", 0.051, 0.1442, 0.1036], ["O", 0.2093, 0.7858, 0.0349], ["O", 0.1398, 0.9345, 0.1736], ["O", 0.6293, 0.9218, 0.3418], ["O", 0.2436, 0.4884, 0.6194], ["Si", 0.6742, 0.947, 0.4691], ["O", 0.4417, 0.5633, 0.7977], ["O", 0.1534, 0.8898, 0.7478], ["O", 0.1193, 0.4133, 0.8032], ["O", 0.2742, 0.5491, 0.9608], ["O", 0.8217, 0.4516, 0.3884], ["Al", 0.0395, 0.2967, 0.1397], ["O", 0.1235, 0.3255, 0.009], ["O", 0.8278, 0.813, 0.2583], ["O", 0.7609, 0.2297, 0.3353], ["O", 0.033, 0.775, 0.914], ["O", 0.8907, 0.2775, 0.1448], ["Al", 0.0021, 0.8205, 0.7701], ["Al", 0.2524, 0.9325, 0.0665], ["O", 0.5413, 0.8012, 0.8772], ["O", 0.6084, 0.3559, 0.7894], ["Al", 0.8884, 0.5463, 0.4725], ["Al", 0.5817, 0.4994, 0.7693], ["Al", 0.3768, 0.5281, 0.0716], ["Si", 0.6311, 0.2471, 0.7048], ["Al", 0.8117, 0.3797, 0.0664], ["Al", 0.501, 0.8199, 0.626], ["Al", 0.2725, 0.8411, 0.6664], ["O", 0.6473, 0.6078, 0.8615], ["O", 0.6023, 0.5653, 0.4196], ["O", 0.1015, 0.1676, 0.8602], ["O", 0.175, 0.7035, 0.53], ["O", 0.8002, 0.644, 0.5441], ["O", 0.4397, 0.3829, 0.5512], ["Al", 0.6473, 0.6505, 0.5518], ["O", 0.8626, 0.5229, 0.0676], ["O", 0.9389, 0.1671, 0.5008], ["Al", 0.9076, 0.082, 0.1297], ["Al", 0.6729, 0.1234, 0.0648], ["O", 0.7304, 0.0762, 0.4673], ["O", 0.9847, 0.2927, 0.698], ["O", 0.1637, 0.9908, 0.9509], ["O", 0.2047, 0.6698, 0.7834], ["Al", 0.9553, 0.7555, 0.2931], ["Al", 0.5809, 0.4271, 0.5082], ["O", 0.5724, 0.9496, 0.5657], ["Al", 0.0554, 0.8385, 0.0558], ["Al", 0.8439, 0.7764, 0.605], ["O", 0.299, 0.498, 0.1909], ["O", 0.7451, 0.1843, 0.7544], ["O", 0.3815, 0.5781, 0.4342], ["O", 0.5391, 0.1855, 0.1337], ["Si", 0.022, 0.2038, 0.5992], ["O", 0.3058, 0.308, 0.4079], ["Al", 0.0812, 0.9961, 0.2984], ["O", 0.3988, 0.9337, 0.6737], ["Al", 0.4045, 0.2443, 0.5003], ["Al", 0.1778, 0.4543, 0.2538], ["O", 0.9893, 0.8164, 0.6107], ["Si", 0.489, 0.6498, 0.3942], ["Si", 0.9868, 0.5733, 0.0939], ["O", 0.158, 0.0962, 0.397], ["O", 0.9442, 0.0639, 0.2835], ["Al", 0.468, 0.0582, 0.6084], ["O", 0.3019, 0.1068, 0.0607], ["Al", 0.7853, 0.227, 0.8869], ["Al", 0.7264, 0.3754, 0.3091], ["O", 0.4015, 0.9176, 0.1112], ["Al", 0.0968, 0.8249, 0.5058], ["O", 0.5258, 0.1588, 0.7024], ["Al", 0.1615, 0.1392, 0.0011], ["O", 0.6916, 0.2709, 0.0024], ["O", 0.376, 0.7279, 0.6543], ["O", 0.0968, 0.0931, 0.646], ["O", 0.5928, 0.3455, 0.3786], ["Al", 0.1057, 0.5894, 0.4759], ["O", 0.0653, 0.5702, 0.9773], ["O", 0.8504, 0.7551, 0.7555], ["Al", 0.6445, 0.2086, 0.441], ["O", 0.4522, 0.6646, 0.0459], ["O", 0.6894, 0.4007, 0.1653], ["O", 0.5322, 0.7428, 0.4925], ["O", 0.0483, 0.4782, 0.1771], ["Al", 0.168, 0.685, 0.9268], ["O", 0.1794, 0.4862, 0.3997], ["O", 0.2159, 0.9133, 0.5355], ["O", 0.4735, 0.7123, 0.2742], ["Al", 0.4772, 0.7811, 0.1457], ["O", 0.7433, 0.8724, 0.907], ["O", 0.7522, 0.0391, 0.1637], ["Al", 0.5726, 0.3328, 0.093], ["O", 0.9383, 0.9403, 0.058], ["O", 0.6162, 0.8394, 0.1146], ["O", 0.1291, 0.3045, 0.2623], ["O", 0.4744, 0.4222, 0.0375], ["Al", 0.5046, 0.6587, 0.9033], ["O", 0.0444, 0.8629, 0.3682], ["Al", 0.7058, 0.7475, 0.8116], ["Al", 0.206, 0.0591, 0.5415], ["O", 0.3283, 0.1344, 0.5758], ["O", 0.8921, 0.3274, 0.917], ["O", 0.9572, 0.9676, 0.8105], ["O", 0.5097, 0.1441, 0.4687]]}, "structure_after_r2scan": {"lattice_angstrom": [[11.696, -0.077, -0.115], [-0.077, 11.635, -0.059], [-0.115, -0.059, 11.636]], "sites_fractional": [["Al", 0.162, 0.4584, 0.9425], ["O", 0.6367, 0.7561, 0.6785], ["O", 0.5673, 0.0329, 0.9873], ["O", 0.8113, 0.0953, 0.9656], ["Al", 0.1009, 0.0196, 0.8067], ["Al", 0.0304, 0.2953, 0.8541], ["O", 0.7766, 0.8737, 0.518], ["Al", 0.605, 0.8892, 0.9679], ["Al", 0.3109, 0.6036, 0.7123], ["Al", 0.8513, 0.1278, 0.3864], ["Al", 0.3149, 0.456, 0.4824], ["O", 0.6149, 0.5263, 0.6268], ["O", 0.6588, 0.3003, 0.5716], ["O", 0.982, 0.6419, 0.3921], ["O", 0.1165, 0.2915, 0.5408], ["Al", 0.7159, 0.8963, 0.2211], ["Al", 0.4492, 0.0682, 0.0806], ["O", 0.0092, 0.5084, 0.5661], ["Al", 0.8622, 0.9561, 0.9237], ["Al", 0.1039, 0.4186, 0.6496], ["O", 0.0039, 0.7051, 0.1492], ["Al", 0.1642, 0.2532, 0.396], ["O", 0.0518, 0.1437, 0.1036], ["O", 0.2125, 0.7852, 0.0395], ["O", 0.1426, 0.9371, 0.1774], ["O", 0.6319, 0.92, 0.3406], ["O", 0.2432, 0.4893, 0.6199], ["Si", 0.6743, 0.9491, 0.4695], ["O", 0.4399, 0.5641, 0.7969], ["O", 0.159, 0.8912, 0.7507], ["O", 0.1206, 0.4119, 0.8032], ["O", 0.276, 0.5494, 0.964], ["O", 0.8186, 0.455, 0.3893], ["Al", 0.0389, 0.2962, 0.1372], ["O", 0.1174, 0.3288, 0.0067], ["O", 0.8266, 0.8111, 0.259], ["O", 0.7602, 0.2322, 0.3353], ["O", 0.036, 0.7737, 0.9134], ["O", 0.8905, 0.2698, 0.1427], ["Al", 0.0086, 0.8163, 0.7694], ["Al", 0.257, 0.9305, 0.0746], ["O", 0.5175, 0.8072, 0.8804], ["O", 0.61, 0.361, 0.7882], ["Al", 0.8871, 0.55, 0.474], ["Al", 0.5784, 0.503, 0.7686], ["Al", 0.3798, 0.524, 0.0734], ["Si", 0.6313, 0.2527, 0.7022], ["Al", 0.8137, 0.3748, 0.0649], ["Al", 0.5018, 0.8231, 0.6305], ["Al", 0.276, 0.8488, 0.6662], ["O", 0.6444, 0.6141, 0.8627], ["O", 0.5992, 0.5684, 0.4203], ["O", 0.1067, 0.1629, 0.8642], ["O", 0.1754, 0.7035, 0.5278], ["O", 0.799, 0.6481, 0.5434], ["O", 0.4411, 0.3858, 0.5498], ["Al", 0.6467, 0.6543, 0.5532], ["O", 0.8652, 0.5179, 0.0658], ["O", 0.9383, 0.1639, 0.501], ["Al", 0.9068, 0.0842, 0.1285], ["Al", 0.6736, 0.121, 0.0614], ["O", 0.7283, 0.0798, 0.4656], ["O", 0.9842, 0.286, 0.7027], ["O", 0.1518, 0.98, 0.9604], ["O", 0.2, 0.6651, 0.7868], ["Al", 0.9548, 0.7541, 0.2898], ["Al", 0.5811, 0.4303, 0.5065], ["O", 0.5729, 0.9524, 0.5643], ["Al", 0.0612, 0.8505, 0.0487], ["Al", 0.8477, 0.7803, 0.6034], ["O", 0.3019, 0.4911, 0.1909], ["O", 0.7428, 0.1864, 0.7503], ["O", 0.3787, 0.5796, 0.4342], ["O", 0.5424, 0.1837, 0.1313], ["Si", 0.0215, 0.2017, 0.6012], ["O", 0.3017, 0.3091, 0.4107], ["Al", 0.0787, 0.9967, 0.2994], ["O", 0.4025, 0.9389, 0.6724], ["Al", 0.4042, 0.246, 0.4994], ["Al", 0.1801, 0.4525, 0.2533], ["O", 0.9933, 0.8165, 0.6098], ["Si", 0.4862, 0.6516, 0.3959], ["Si", 0.9886, 0.5727, 0.0942], ["O", 0.1545, 0.098, 0.3987], ["O", 0.9428, 0.0647, 0.2829], ["Al", 0.4694, 0.0608, 0.6037], ["O", 0.3039, 0.098, 0.0582], ["Al", 0.7867, 0.223, 0.8843], ["Al", 0.7248, 0.3765, 0.308], ["O", 0.406, 0.9174, 0.1181], ["Al", 0.0979, 0.8238, 0.5037], ["O", 0.5242, 0.1658, 0.6973], ["Al", 0.1613, 0.129, 0.0055], ["O", 0.6925, 0.2677, 0.9982], ["O", 0.3737, 0.7326, 0.6598], ["O", 0.098, 0.0922, 0.6468], ["O", 0.5922, 0.3477, 0.376], ["Al", 0.1045, 0.588, 0.4748], ["O", 0.0665, 0.5701, 0.9787], ["O", 0.8567, 0.7512, 0.7532], ["Al", 0.6436, 0.2112, 0.4387], ["O", 0.4572, 0.6597, 0.0496], ["O", 0.6928, 0.3981, 0.1625], ["O", 0.5296, 0.7441, 0.4971], ["O", 0.0497, 0.477, 0.1774], ["Al", 0.1686, 0.6846, 0.9306], ["O", 0.1778, 0.4856, 0.3995], ["O", 0.2156, 0.9152, 0.5361], ["O", 0.472, 0.7148, 0.2766], ["Al", 0.4803, 0.7799, 0.1468], ["O", 0.7387, 0.8667, 0.9032], ["O", 0.7525, 0.0387, 0.1618], ["Al", 0.5751, 0.3301, 0.089], ["O", 0.9362, 0.9405, 0.0564], ["O", 0.618, 0.8376, 0.1118], ["O", 0.1283, 0.3032, 0.2616], ["O", 0.4753, 0.4185, 0.0368], ["Al", 0.501, 0.6623, 0.9042], ["O", 0.0431, 0.8633, 0.3674], ["Al", 0.7167, 0.7415, 0.8085], ["Al", 0.2049, 0.0611, 0.5418], ["O", 0.3295, 0.1354, 0.5731], ["O", 0.8946, 0.3222, 0.9178], ["O", 0.9574, 0.9627, 0.8094], ["O", 0.5083, 0.1469, 0.4647]]}, "run_times": ["r²SCAN and HSE06 on the channel's crystal in our DFT code (8 atoms): 44 s on 16 vCPUs (Intel Xeon).", "melt and quench of the insulator on the channel with PET-MAD, 10 runs (257 atoms): 643 to 1,427 s each on 16 vCPUs (AMD EPYC, Intel Xeon).", "r²SCAN relaxation of the stack in our DFT code, 10 runs (257 atoms): 237 to 560 s each on 16 vCPUs (AMD EPYC, Intel Xeon).", "melt, quench and vibrations of the glass with PET-MAD, on its energy's gradient, 6 runs (125 atoms): 4,463 to 4,611 s each on 4 vCPUs (AMD EPYC).", "r²SCAN relaxation of the glass in our DFT code, 6 runs (125 atoms): 143 to 1,448 s each on 16 vCPUs (AMD EPYC, Intel Xeon).", "levels of the glass in our DFT code, once with HSE06 and twice with dielectric-dependent PBE0, 6 runs (125 atoms): 157 to 767 s each on 16 vCPUs (AMD EPYC, Intel Xeon)."]}